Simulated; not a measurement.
{"film": "amorphous In–Ga–Zn oxide (In:Ga:Zn = 1:3:6)", "defect": "one added Cl", "series": "Added Cl atoms in amorphous In–Ga–Zn oxide (In:Ga:Zn = 1:3:6), from site to site", "method": "Plane-wave PAW DFT in our DFT code, at the one k-point (¼, ¼, ¼) and at the film's own fixed lattice. r²SCAN found the structures, with the middle of a smooth cutoff at 330 eV in the searches and then at 540 eV. HSE06, DD-PBE0 and HISS are single points at those structures, at 510 eV. DD-PBE0 has 1/ε∞ = 0.288 of exact exchange, by the film's calculated ε∞, and HISS is a double range-separated hybrid. An even number of electrons was relaxed without spin, and then tested for a lower magnetic state in r²SCAN, but not in the hybrids. \"HSE06, relaxed\" is no single point, but has each structure converged again in HSE06. At each charge DFT relaxed starting structures about the site. Where a first round of those gave a form of the wanted sort, with an even number of electrons, a learned potential proposed more. The lowest form of that sort was taken, which needn't be the lowest in the cell. Where hops were searched, it then settled, step by step, into any lower minimum that it reaches with its charge kept, either over less than 0.2 eV or, if that minimum is no hop away, by a way no higher than its lowest hop. The film wasn't annealed about it. Only the ion Cl⁻ was searched, between the film's atoms or in the place of an O that it pushes out. The first starts lay within about 3.5 Å of the chosen O, and were followed wherever they relaxed to. A formation energy has the Fermi level at the same method's conduction edge, counts Cl from ½Cl₂ at rest, and has Kumagai and Oba's correction for a charge's images. The edges are from a 2×2×2 mesh through Γ. Electrons that spread over more than a quarter of the atoms are the band's, and give no value. Atoms' charges and spins, lengths and harmonic wavenumbers are r²SCAN's, the last with all but the defect's own atoms held. A free energy adds the ideal gases, those atoms' modes and an O₂'s spin states, less the chosen O's three modes for each O of the film that those atoms include or replace, and no other change in the film's vibrations or edges. To see whether the glass itself had relaxed, each of r²SCAN's forms was undone and relaxed, which can miss a gain. A form one hop away wasn't, and may include one. It's the end of a hop that was recorded, and others may end lower. In, Ga and Zn count as bonded to O, F or N within 2.65, 2.35 and 2.5 Å, and to Cl within 0.35 more. Two anions are bonded within 2.1 Å, or 2.3 with Cl. A metal's count of O leaves out an added O₂. Its bond to O is broken or made if it passes that length by 0.15 Å on both sides. Coordinates are in Å from the middle of the defect's anions, or from the O that has most of a lone hole, as are a form's distances to the chosen site and to other forms. The film's change leaves out any atom that is added or taken out, with its bonds.", "film's_making": "The film is modelled by 8 cubic, periodic and stoichiometric cells of 154 atoms, with no surface and no hydrogen of their own. A learned potential cooled each from a melt, at 10 K/ps from 1,900 to 700 K, at no pressure. r²SCAN relaxed the cells to zero pressure, though a cube keeps a shear stress of about 1 GPa, and aged them: it put a vacancy (neutral, and +2) or a proton at each O, or a hydride beside each metal atom, relaxed, undid that and relaxed again, and kept any form that was over 0.04 eV lower with no O–O or metal–metal bond. A wider search can still find lower ones. A sputtered or ALD film isn't made so, and its structure may differ.", "known_errors": "At 30 sites of ten such defects in three compositions, r²SCAN's search was repeated with up to twice the starts and other random shakes. Of their 55 forms, 51 kept their energy within 0.05 eV. The other four differed by 0.3 to 0.5 eV (20 to 35% of r²SCAN's mean gap), two each way, so a search can miss a lower form. In cells four times as large, relaxed again in r²SCAN at the lower cutoff and with no new search, 55 formation energies moved by 0.13 eV, and 39 levels by 0.12 (root mean squares; both about 9% of that gap). Those of charged added O, of two holes and of two trapped electrons moved by up to 0.5. At the same structures, 16 r²SCAN levels differed in VASP by 0.04 eV, and 47 formation energies by 0.08 (root mean squares; 3 and 6% of that gap).", "lab_check": "No energy or level of this defect in an amorphous film was compared with a measurement, so those and their trends with composition are unchecked. In crystals, the enthalpies of making ZnCl₂, GaCl₃ and InCl₃ from their metals' oxides and Cl₂, with O₂ given off, were compared with measured ones, at 298 K and with r²SCAN's harmonic modes. HSE06's were 0.06 eV off for each Cl (a root mean square; 25% of these small enthalpies), within our bar of 0.2 eV, r²SCAN's 28%, DD-PBE0's 24% and HISS's 9%. HSE06's changes between metals were off by 12% of the measured changes, within our bar of 50%. None has dispersion, which would lower these open crystals, so errors may cancel there. HSE06's gap of amorphous InGaZnO₄ is 21% under measured ones, and DD-PBE0's and HISS's are 8 to 9% over.", "cell": {"atoms": "In7 Ga21 Zn42 O84", "side_Å": 12.53, "film's_density_g/cm³": 5.44}, "site": "cell 1, site 139, an O that was chosen at random, apart from its cell's others", "cell's_gap_eV": {"r²SCAN": 1.19, "HSE06": 2.36, "DD-PBE0": 3.43, "HISS": 3.23, "HSE06, relaxed": 2.4}, "calculated_static_permittivity_in_the_correction": 11.7, "charges": [{"charge": "−1", "starting_structures": "45", "it_is": "a chloride ion", "its_anions": [{"atom": "Cl", "its_metals_(and_how_many_O_each_has)": "Zn at 2.41 Å (3 O), Zn at 2.41 Å (4 O), Zn at 2.48 Å (4 O)", "Bader_charge_e": -0.68}], "from_the_chosen_site_Å": 3.43, "film's_change": {"furthest_move": "O by 1.27 Å", "move_over_0.5_Å": "3 O and 2 Zn", "bonds_broken": "1 Zn–O", "bonds_made": "1 Ga–O and 1 Zn–O"}, "atoms_within_3.5_Å_xyz": "Cl 0.00 0.00 0.00; Zn -0.81 -1.27 1.87; Zn 1.97 -0.49 -1.30; Zn -2.17 1.12 0.44; O -1.96 0.22 2.28; O 1.50 1.05 -2.48; O 2.72 -1.62 0.10; O 1.63 2.72 0.17; O -3.08 -0.25 -0.73; O -1.64 -2.67 0.92; O -1.46 2.99 0.72; Ga -2.65 -2.12 -0.48; O 1.50 -2.02 -2.42", "its_own_atoms'_wavenumbers_cm⁻¹": [271, 180, 90], "formation_energy_eV": {"r²SCAN": -1.45, "HSE06": -1.28, "DD-PBE0": -1.81, "HISS": -1.84, "HSE06, relaxed": -1.31}, "of_which_the_images'_correction_in_r²SCAN_eV": 0.11, "to_add_for_a_free_energy_eV": {"against": "1 bar of Cl₂", "100 °C": 0.33}}], "notes": ["At charge −1, the film doesn't go back once the defect is undone, but in r²SCAN stays 0.58 eV over where it began."], "note_on_the_runs": "A run of rough relaxations has up to four, with the time of all and the steps of the longest.", "run_times": ["rough r²SCAN relaxations of a search, in our DFT code, 13 runs (154 to 155 atoms): 107 to 1,301 s each on 4 vCPUs (AMD EPYC, Intel Xeon).", "relaxations with a learned potential, and not DFT (155 atoms): 5 s on one shared H100.", "r²SCAN relaxation and single point, in our DFT code, 2 runs (154 to 155 atoms): 325 to 333 s each on 8 vCPUs (Intel Xeon).", "single points in HSE06, DD-PBE0, HISS, with the search for lower states, in our DFT code (155 atoms): 53 s on one H100.", "HSE06 relaxation and single point, in our DFT code (155 atoms): 32 s on one H100.", "r²SCAN force constants by finite differences, in our DFT code, 2 runs (154 to 155 atoms): 139 to 563 s each on 8 vCPUs (AMD EPYC, Intel Xeon).", "the molecule Cl₂ in each method, with its modes, in our DFT code (2 atoms): 319 s on 8 vCPUs (Intel Xeon).", "rough r²SCAN relaxations of a search, in our DFT code (154 atoms): 11 s on one H200.", "r²SCAN relaxation and single point, in our DFT code (154 atoms): 17 s on one H200.", "single points in HSE06, DD-PBE0, HISS, with the search for lower states, in our DFT code (154 atoms): 40 s on one H200.", "HSE06 relaxation and single point, in our DFT code (154 atoms): 32 s on one H200.", "single points in r²SCAN, HSE06, DD-PBE0, HISS, with the search for lower states, in our DFT code (154 atoms): 99 s on one H200.", "single points in HSE06, with the search for lower states, in our DFT code (154 atoms): 35 s on one H200."]}